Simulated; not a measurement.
{"formula": "V4AuSiC2", "space_group": "P-6m2", "property": "plasma frequency and Fermi velocity", "method": {"name": "r²SCAN", "program": "The DFT code and BoltzTraP2 26.3.1", "known_error": "In our tests on 28 metals, its plasma frequencies missed the measured ones by 13% in the median and were mostly too high, most of all in the magnets Fe and FeSn, at 1.7 and 2.6 times the measured."}, "notes": ["BoltzTraP2 interpolated the bands from 208 irreducible k-points. The sums over the Fermi surface are at 300 K, without spin–orbit coupling. The plasma frequency is Drude's, unscreened. All electrons are taken to have one mean free path λ, which isn't calculated. Correlations that make electrons heavier are left out."], "values": {"plasma_frequency_eV": 3.49, "rms_fermi_velocity_1e5_m_per_s": 3.06, "resistivity_times_mean_free_path_1e-16_ohm_m2": 13.4, "lowest_plasma_frequency_eV": 3.19, "highest_plasma_frequency_eV": 3.64, "resistivity_times_mean_free_path_along_best_axis_1e-16_ohm_m2": 12.1, "resistivity_times_mean_free_path_along_worst_axis_1e-16_ohm_m2": 17.0}, "structure": {"cell": {"a": 2.946, "c": 12.585}, "sites": [["V", "2g", 0, 0, 0.3493], ["V", "2h", "1/3", "2/3", 0.1781], ["Au", "1a", 0, 0, 0], ["Si", "1d", "1/3", "2/3", 0.5], ["C", "2i", "2/3", "1/3", 0.2607]], "relaxed_in": "r²SCAN", "starting_structure": "a calculated one from the Open Quantum Materials Database"}, "ground_state": {"method": "r²SCAN", "program": "dft", "energy_above_hull_meV_per_atom": 83, "magnetic_order": "none"}, "notes_on_the_results": {"notes": ["The plasma frequency is 3.64 eV in the ab plane and 3.19 along c, with a root mean square of 3.49. On their own k-mesh, these sums have 0.59 states per eV and atom at the Fermi level.", "The resistivity times λ is 12.1 × 10⁻¹⁶ Ω m² in the ab plane and 17.0 along c, with a harmonic mean of 13.4."]}, "run_times": {"this_property": ["r²SCAN single point with band energies, 2 runs (8 atoms, 676 k-points): 18 s (bands at 90 k-points) and 24 s (bands at 208 k-points) on 4 vCPUs (AMD EPYC).", "r²SCAN single point with band energies (8 atoms, 676 k-points, bands at 320 k-points): 18 s on 16 vCPUs (AMD EPYC).", "BoltzTraP2, band interpolation and Boltzmann transport, 2 runs (8 atoms, 7 bands): 5 s (90 irreducible k-points) and 6 s (208 irreducible k-points) on 4 vCPUs (AMD EPYC).", "Together these used 8.3 vCPU-minutes."]}}